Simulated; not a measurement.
{"material": "amorphous SiO₂/largely crystalline HfO₂ with an oxide layer of 50% Al and 50% Bi", "family": "dipole layers between amorphous silica and largely crystalline hafnia", "design": {"dopant": "Bi", "codopant": "Al", "share": 50}, "added_cations_1e14_per_cm2": {"Al": 3.63, "Bi": 3.63}, "method": "Learned potentials made this structure. NEP89 quenched the two films, and PET-MAD relaxed them, and then, with every mass set to 25 u, melted the middle of the stack at 5000 K, held it at 3200 K for 4.5 ps, cooled it to 1400 K in 9 ps and then to 100 K, and relaxed it. r²SCAN at 500 eV (PAW, Γ point, dipole correction) then relaxed it for up to 12 steps, towards 0.12 eV/Å. Atoms tagged 0 stayed where the potentials put them, and those tagged 2 moved as one body. The undoped stacks' and crystalline oxides' values were calculated beforehand in the DFT code, with the same PAW files. A threshold shift is the vacuum step of a blank, which is the same stack with a layer of HfO₂, less this stack's.", "check_against_measurements": "This method missed its check: for six elements, differences between mean shifts were 0.32 V off, where 0.25 was allowed and predicting no change gives 0.44. That supports a large change's direction, and not its size. The other quantities are unchecked. Measured with Al alone, in other stacks: +40 mV for each 10¹⁴/cm² (Suarez-Segovia et al., IEEE Electron Device Letters), and +0.12 V for 0.56 nm of its oxide (Zheng et al., IEEE Transactions on Electron Devices, 2022). No measured shift was compared for Bi.", "limits": "There is no silicon channel, gate metal or fixed charge, and the layer was put at the interface by hand. The potentials have no explicit long-range electrostatics. PET-MAD's energies favour large dipoles more than r²SCAN's do, so it probably exaggerates differences between layers. The slab's free faces can set its gap. The melt's height is fixed by an assumed volume for each oxide, which the added thickness mostly repeats.", "note": "This is one small glass. Its step scatters from glass to glass by 0.6 to 1.2 V, depending on the layer, so only the mean of many is a prediction. A state's shares are as the DFT code divides it among the atoms, and another division would give other shares.", "zero_of_the_shifts": "The blank only adds HfO₂ to HfO₂, which should shift nothing, yet its vacuum step lies 0.26 ± 0.05 V from that of the stack with no layer, for an unknown cause. So the zero of these shifts is unsure by about that much, and those from the blank were mostly more negative than the measured ones.", "threshold_shift_of_all_cells_V": {"mean": -0.333, "standard_error": 0.073, "cells": 126, "mean_from_the_stack_with_no_layer": -0.07}, "r2SCAN": {"vacuum_step_hafnia_less_silica_eV": -0.713, "slab_gap_eV": 3.28, "highest_filled_state_shares": {"O": 0.95, "Si": 0.0, "Hf": 0.04, "Al": 0.0, "Bi": 0.0}, "lowest_empty_state_shares": {"O": 0.43, "Si": 0.01, "Hf": 0.05, "Al": 0.0, "Bi": 0.5}, "threshold_shift_V": -0.913, "largest_force_left_eV_per_angstrom": 0.099, "dopants": {"Al": {"effective_coordination_number": 3.93, "oxygen_bond_angstrom": 1.77, "share_of_its_oxygens_on_Si": 0.31, "share_of_its_oxygens_on_Hf": 0.69}, "Bi": {"effective_coordination_number": 3.1, "oxygen_bond_angstrom": 2.163, "share_of_its_oxygens_on_Si": 0.5, "share_of_its_oxygens_on_Hf": 0.58}}, "Si_O_Si_bridges": 39, "oxygens_on_one_Si": 18, "O_O_bonds": 0}, "structure_from_the_learned_potentials": {"cell_angstrom": [10.5, 10.5, 29.0], "elements": "O Si O O O O O O O O O O O Si Si Si O O Si Si O O O O Si Si O Si Si O Si O Si O O O O Si O Si Si O O O Si O O O O O Si O O O O O O O Si O Si O Si O O Si Si Si Si O O O O Hf O O O Hf O O O Hf O O Hf O O Hf Hf O O Hf O O O O Hf O O O O Hf Hf O Hf O Hf Hf O Hf O O O Hf O O Hf O O Hf O O O Hf Hf O Hf O O O O Hf Hf O O Hf O O O O O Hf O O Al Bi O O Bi O O Al O O O Bi O Bi O O O Al O Al", "tags": "10011000111011110011001000001110011011000111110101101001111000011100110012112122211122112221111112212122222121121222112122112111221221122111222111111111111111111111", "positions_angstrom": [[7.8, 9.839, 12.316], [8.002, 7.991, 6.016], [7.133, 3.147, 7.387], [7.863, 6.67, 9.522], [1.016, 5.11, 10.235], [8.863, 3.274, 5.479], [6.727, 7.056, 5.629], [1.797, 2.548, 8.466], [9.586, 4.876, 12.016], [4.786, 5.807, 12.711], [2.856, 6.886, 10.721], [3.029, 1.208, 6.552], [1.161, 8.782, 11.01], [6.341, 9.774, 11.688], [0.304, 4.106, 11.286], [4.911, 3.34, 17.666], [7.755, 9.486, 5.354], [6.931, 1.698, 5.13], [4.891, 4.79, 11.467], [10.5, 9.797, 10.508], [6.109, 5.636, 7.762], [7.339, 0.576, 7.49], [10.432, 2.771, 10.436], [2.779, 5.827, 8.368], [5.842, 5.8, 6.175], [6.678, 1.872, 8.257], [9.803, 2.257, 7.935], [6.895, 0.259, 5.932], [4.845, 9.075, 9.423], [9.049, 1.224, 17.523], [9.584, 2.78, 17.406], [10.271, 7.116, 8.147], [10.006, 3.238, 6.616], [1.403, 3.663, 12.422], [5.46, 3.349, 11.942], [5.298, 10.439, 5.934], [6.023, 5.348, 10.441], [6.414, 2.128, 11.44], [10.113, 4.796, 7.062], [2.876, 5.554, 6.768], [8.895, 7.682, 8.806], [6.88, 2.13, 9.858], [7.73, 2.304, 12.392], [6.233, 9.653, 10.035], [2.664, 8.36, 11.298], [10.169, 0.158, 11.791], [8.03, 8.326, 7.601], [3.569, 4.486, 10.578], [1.516, 6.285, 6.183], [5.681, 8.463, 12.345], [1.38, 2.402, 13.452], [4.183, 9.732, 8.1], [5.661, 0.764, 11.878], [0.881, 2.665, 5.967], [4.234, 6.1, 6.044], [9.354, 8.805, 9.889], [3.061, 5.678, 15.167], [3.706, 9.318, 10.555], [2.535, 5.545, 9.923], [3.01, 3.944, 6.574], [10.464, 6.344, 6.723], [6.355, 4.455, 5.36], [4.367, 0.51, 7.138], [10.366, 2.063, 13.849], [0.487, 0.369, 9.365], [6.287, 6.329, 9.198], [2.219, 2.569, 6.886], [7.271, 3.165, 5.774], [0.395, 1.964, 9.101], [5.203, 7.522, 9.155], [9.401, 7.14, 5.717], [5.075, 1.674, 8.04], [5.348, 6.998, 17.89], [9.124, 10.048, 23.442], [3.816, 2.114, 20.179], [9.541, 9.024, 16.782], [5.624, 8.585, 22.048], [9.462, 5.199, 19.746], [2.124, 0.808, 21.862], [2.125, 3.333, 22.05], [7.374, 0.842, 23.818], [6.134, 8.811, 18.587], [8.713, 3.653, 16.296], [4.104, 9.195, 17.033], [7.373, 7.466, 22.338], [3.872, 6.092, 23.81], [7.621, 5.114, 14.517], [8.889, 0.862, 13.106], [2.124, 10.05, 23.443], [3.875, 8.9, 23.87], [9.122, 0.802, 21.859], [5.664, 1.184, 19.758], [7.372, 2.101, 20.309], [8.189, 0.657, 14.97], [9.907, 9.701, 19.501], [6.954, 7.687, 19.986], [9.033, 0.98, 19.732], [3.874, 0.842, 23.813], [2.124, 8.583, 22.051], [4.91, 7.821, 14.994], [5.625, 6.059, 21.857], [2.024, 2.356, 19.229], [3.874, 2.217, 22.343], [9.124, 3.328, 22.054], [5.624, 4.801, 23.439], [7.371, 3.652, 23.868], [3.872, 7.468, 22.34], [10.463, 8.311, 18.351], [7.373, 8.9, 23.865], [2.108, 4.208, 16.301], [5.487, 3.997, 16.289], [0.375, 3.649, 23.868], [7.563, 5.136, 19.88], [5.625, 10.051, 23.442], [9.126, 8.579, 22.05], [0.371, 6.09, 23.818], [2.137, 6.218, 19.66], [3.924, 6.919, 20.242], [9.127, 6.052, 21.857], [3.583, 7.157, 16.588], [2.118, 6.056, 21.86], [3.875, 3.651, 23.868], [2.053, 8.22, 18.499], [9.123, 5.737, 15.951], [0.374, 7.463, 22.344], [1.185, 4.454, 19.615], [5.774, 5.962, 19.716], [2.622, 5.739, 17.701], [0.375, 8.899, 23.87], [7.373, 6.093, 23.81], [5.636, 1.92, 17.894], [2.124, 4.8, 23.441], [7.373, 2.215, 22.344], [0.271, 6.988, 20.075], [5.022, 4.32, 18.925], [0.374, 2.214, 22.342], [5.624, 3.334, 22.048], [9.218, 3.38, 18.847], [0.449, 5.225, 15.628], [2.171, 0.597, 18.358], [5.627, 0.808, 21.861], [9.124, 4.8, 23.442], [0.372, 0.84, 23.814], [1.951, 8.05, 15.659], [5.309, 9.432, 15.695], [6.908, 3.128, 14.998], [7.237, 10.378, 19.218], [9.447, 6.328, 17.904], [1.422, 6.769, 14.134], [0.335, 1.878, 20.206], [3.002, 8.164, 12.901], [8.41, 10.312, 16.468], [3.281, 3.066, 17.521], [2.246, 2.814, 14.822], [4.675, 0.281, 14.807], [8.202, 6.252, 12.757], [6.787, 9.491, 16.671], [2.651, 0.433, 15.04], [2.218, 1.046, 13.078], [4.619, 9.864, 19.438], [0.694, 2.918, 17.235], [3.117, 9.676, 18.474], [9.401, 6.977, 14.366], [4.642, 7.466, 13.273]]}, "structure_after_r2SCAN": {"cell_angstrom": [10.5, 10.5, 29.0], "elements": "O Si O O O O O O O O O O O Si Si Si O O Si Si O O O O Si Si O Si Si O Si O Si O O O O Si O Si Si O O O Si O O O O O Si O O O O O O O Si O Si O Si O O Si Si Si Si O O O O Hf O O O Hf O O O Hf O O Hf O O Hf Hf O O Hf O O O O Hf O O O O Hf Hf O Hf O Hf Hf O Hf O O O Hf O O Hf O O Hf O O O Hf Hf O Hf O O O O Hf Hf O O Hf O O O O O Hf O O Al Bi O O Bi O O Al O O O Bi O Bi O O O Al O Al", "tags": "10011000111011110011001000001110011011000111110101101001111000011100110012112122211122112221111112212122222121121222112122112111221221122111222111111111111111111111", "positions_angstrom": [[7.808, 9.818, 12.22], [8.002, 7.991, 6.016], [7.133, 3.147, 7.387], [7.864, 6.664, 9.522], [1.016, 5.04, 10.199], [8.863, 3.274, 5.479], [6.727, 7.056, 5.629], [1.797, 2.548, 8.466], [9.608, 4.813, 12.009], [4.782, 5.769, 12.645], [2.864, 6.808, 10.726], [3.029, 1.208, 6.552], [1.141, 8.678, 10.902], [6.324, 9.752, 11.67], [0.309, 4.043, 11.266], [4.73, 3.124, 17.53], [7.755, 9.486, 5.354], [6.931, 1.698, 5.13], [4.888, 4.738, 11.422], [10.514, 9.76, 10.473], [6.109, 5.636, 7.762], [7.339, 0.576, 7.49], [10.422, 2.703, 10.434], [2.779, 5.827, 8.368], [5.842, 5.8, 6.175], [6.678, 1.872, 8.257], [9.803, 2.257, 7.935], [6.895, 0.259, 5.932], [4.823, 9.054, 9.418], [8.904, 1.032, 17.42], [9.429, 2.59, 17.269], [10.271, 7.116, 8.147], [10.006, 3.238, 6.616], [1.437, 3.595, 12.367], [5.486, 3.32, 11.929], [5.298, 10.439, 5.934], [6.028, 5.292, 10.4], [6.429, 2.09, 11.426], [10.113, 4.796, 7.062], [2.876, 5.554, 6.768], [8.895, 7.682, 8.806], [6.894, 2.108, 9.85], [7.752, 2.256, 12.362], [6.198, 9.652, 10.02], [2.634, 8.292, 11.267], [10.228, 0.065, 11.799], [8.03, 8.326, 7.601], [3.577, 4.409, 10.529], [1.516, 6.285, 6.183], [5.657, 8.456, 12.346], [1.406, 2.31, 13.367], [4.183, 9.732, 8.1], [5.651, 0.746, 11.877], [0.881, 2.665, 5.967], [4.234, 6.1, 6.044], [9.328, 8.822, 9.862], [2.889, 5.576, 15.037], [3.671, 9.263, 10.536], [2.534, 5.482, 9.91], [3.01, 3.944, 6.574], [10.464, 6.344, 6.723], [6.355, 4.455, 5.36], [4.367, 0.51, 7.138], [10.386, 2.009, 13.785], [0.498, 0.341, 9.338], [6.291, 6.318, 9.196], [2.219, 2.569, 6.886], [7.271, 3.165, 5.774], [0.399, 1.936, 9.088], [5.2, 7.502, 9.168], [9.401, 7.14, 5.717], [5.075, 1.674, 8.04], [5.185, 6.804, 17.774], [8.942, 9.805, 23.306], [3.642, 1.907, 20.048], [9.48, 8.862, 16.614], [5.442, 8.342, 21.912], [9.272, 5.012, 19.6], [1.942, 0.564, 21.726], [1.943, 3.09, 21.914], [7.193, 0.599, 23.681], [5.968, 8.62, 18.498], [8.545, 3.45, 16.163], [4.002, 9.043, 16.946], [7.191, 7.223, 22.202], [3.69, 5.849, 23.673], [7.472, 4.902, 14.388], [8.91, 0.8, 13.062], [1.942, 9.807, 23.307], [3.693, 8.657, 23.733], [8.94, 0.559, 21.723], [5.488, 0.993, 19.628], [7.202, 1.898, 20.165], [8.15, 0.505, 14.874], [9.708, 9.468, 19.345], [6.773, 7.472, 19.872], [8.859, 0.756, 19.611], [3.692, 0.599, 23.677], [1.942, 8.34, 21.915], [4.831, 7.699, 14.929], [5.443, 5.816, 21.72], [1.855, 2.151, 19.105], [3.692, 1.974, 22.206], [8.942, 3.085, 21.917], [5.442, 4.558, 23.302], [7.189, 3.409, 23.732], [3.691, 7.225, 22.204], [10.332, 8.115, 18.196], [7.191, 8.657, 23.729], [1.944, 4.08, 16.209], [5.291, 3.807, 16.161], [0.193, 3.406, 23.732], [7.39, 4.942, 19.722], [5.443, 9.808, 23.306], [8.944, 8.336, 21.914], [0.189, 5.847, 23.682], [1.973, 6.009, 19.537], [3.754, 6.695, 20.109], [8.946, 5.809, 21.721], [3.466, 7.008, 16.481], [1.936, 5.813, 21.723], [3.693, 3.408, 23.732], [1.922, 8.035, 18.394], [8.955, 5.537, 15.824], [0.192, 7.22, 22.207], [1.071, 4.229, 19.427], [5.593, 5.744, 19.581], [2.498, 5.574, 17.57], [0.193, 8.656, 23.734], [7.192, 5.85, 23.673], [5.43, 1.687, 17.738], [1.942, 4.557, 23.305], [7.191, 1.972, 22.207], [0.105, 6.767, 19.929], [4.886, 4.085, 18.798], [0.192, 1.971, 22.206], [5.442, 3.091, 21.912], [9.077, 3.212, 18.701], [0.303, 5.092, 15.488], [2.011, 0.407, 18.185], [5.445, 0.565, 21.725], [8.942, 4.556, 23.306], [0.19, 0.597, 23.678], [1.818, 7.958, 15.606], [5.225, 9.302, 15.633], [6.726, 2.929, 14.889], [7.063, 10.176, 19.113], [9.268, 6.162, 17.758], [1.269, 6.708, 14.071], [0.16, 1.653, 20.062], [2.945, 8.102, 12.868], [8.312, 10.122, 16.358], [3.099, 2.887, 17.416], [2.281, 2.706, 14.736], [4.644, 0.198, 14.787], [8.077, 6.074, 12.672], [6.707, 9.295, 16.586], [2.611, 0.355, 14.996], [2.217, 0.944, 13.0], [4.448, 9.666, 19.349], [0.529, 2.744, 17.053], [2.963, 9.499, 18.365], [9.191, 6.842, 14.305], [4.59, 7.418, 13.208]]}, "run_times": ["melt and quench of 2 cells with the learned potential PET-MAD, 64 runs (164 atoms): 3,528 to 5,524 s each on 4 vCPUs (AMD EPYC).", "r²SCAN relaxation, 128 runs (164 atoms): 132 to 892 s each on 16 vCPUs (AMD EPYC, Intel Xeon).", "HSE06 single point, 4 runs (164 atoms): 434 to 742 s each on 16 vCPUs (AMD EPYC, Intel Xeon)."]}